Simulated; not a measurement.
{"formula": "Ti2IrPtCu2In2", "space_group": "P-4m2", "property": "Bader charges", "method": {"name": "r²SCAN, with Bader's analysis of the density", "program": "our DFT code", "known_error": "In our tests on over 100 crystals, our DFT code's and VASP's mean charges of an element differed by 0.01 e in the median, and by about 0.3 e at most, in perchlorates, where our DFT code's match a calculation with all the electrons."}, "notes": ["A Bader charge is not an oxidation state: in a salt it's usually smaller, and in an alloy it also counts how the atoms share the space.", "Our own script averages the atoms' charges, and gives any maximum of the density on a bond between two like atoms of a non-metal or metalloid to those atoms.", "Electrons between the atoms, as in an electride, count as an atom's unless the density has a maximum there.", "The values leave out spin–orbit coupling."], "values": {"mean_charges_e": {"Ti": 1.48, "Ir": -1.73, "Pt": -1.63, "Cu": -0.24, "In": 0.45}, "mean_basin_volumes_Å3": {"Ti": 10.1, "Ir": 23.0, "Pt": 22.9, "Cu": 13.8, "In": 15.7}}, "structure": {"cell": {"a": 4.453, "c": 6.314}, "sites": [["Ti", "2g", 0, 0.5, 0.2416], ["Ir", "1a", 0, 0, 0], ["Pt", "1c", 0.5, 0.5, 0.5], ["Cu", "1b", 0.5, 0.5, 0], ["Cu", "1d", 0, 0, 0.5], ["In", "2g", 0, 0.5, 0.7485]], "relaxed_in": "r²SCAN", "starting_structure": "a calculated one from the Open Quantum Materials Database"}, "ground_state": {"method": "r²SCAN", "program": "our DFT code", "energy_above_hull_meV_per_atom": 68, "magnetic_order": "none"}, "run_times": {"this_property": ["Our DFT code, r²SCAN single point with Bader charges (8 atoms, 720 k-points): 44 s on 4 vCPUs (AMD EPYC)."]}}